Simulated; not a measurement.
{"film": "Ni2Al3", "face": "Ni₂Al₃(10-11)", "precursor": "Ni(CO)4", "co_reactants": ["Al(CH3)3"], "about": "A calculated cycle of thermal atomic layer deposition (ALD), in growth on one face of the film itself, so it says nothing of nucleation on another material. Its values are calculated, and use a measurement only where they say so. The precursor and the process may never have been tried, and volatility wasn't calculated. * marks an adsorbed species, (g) a gas and (s) a solid. Formulas show which atoms are joined, and no multiple bonds.", "caveat": "In rev-vdW-DF2's tests of this slab with Cl, CO and an adatom, a finer k-mesh than the energies' moved an energy of adsorption by up to 0.01 eV (0.9%), a wider cell (where the site was the same) by 0.01 eV (0.9%), and more held layers by 0.04 eV (2.9%), where the percentages are of those energies' mean size.", "series": ["Thermal ALD on Ni₂Al₃(10-11) with Al(CH3)3, in which the metal's precursor changes", "Thermal ALD on Ni₂Al₃(10-11) from Ni(CO)4, in which the co-reactant changes", "Thermal ALD from Ni(CO)4 and Al(CH3)3, in which the film or its face changes"], "conditions": "Ni(CO)4 at 10 Pa for 2 s, then Al(CH3)3 at 100 Pa for 10 s, each followed by 5 s in vacuum. Single Al(CH3)3 units are in equilibrium with larger molecules, which are taken to land as such units with no barrier.", "method": {"slab": "The slab was cut from the crystal at rev-vdW-DF2's lattice (a = 4.023, c = 4.895 Å), and is 8.5 Å thick, with its lowest 56% of atoms held and Al outermost. In rev-vdW-DF2 it had the lowest surface energy of 27 endings of 9 low-index faces that aren't polar, each in its smallest cell, at chemical potentials midway between those of the film's equilibria with its two neighbouring solids.", "dft": "Plane-wave PAW DFT in our DFT code. Each adsorbed fragment and each step was calculated alone on a slab about 11 to 14 Å wide. Learned potentials proposed poses and paths, and rev-vdW-DF2 gave the structures and the adsorbates' harmonic vibrations. r²SCAN+rVV10, optB88-vdW and RPBE are single points on those. optB88-vdW is close kin to rev-vdW-DF2, so their agreement shows little. RPBE has no dispersion, and can leave a molecule unbound on those structures, which acts as a false barrier to its landing, so its kinetics means little for bulky precursors.", "network": "The steps were listed by rule: the loss of each ligand, the scissions of small fragments, chosen transfers of H and of ligands, and the ways to volatile products. A step outside that list may be faster. A metal complex or silane that any of our cycles doses is taken only in the pose in which it lands, even where a step makes it on the face. Some have a form that is lower by 0.2 to about 2 eV, so such a step can be far too slow. No step here joins C* to C2*, which can matter. The co-reactant by itself runs on all this cycle's steps, which depend on the precursor's ligands, so its own deposit, and whether growth counts as self-limited, can differ greatly between cycles on one face.", "rates": "Harmonic transition-state theory, on the adsorbates' own modes less a saddle's lowest, with those under 50 cm⁻¹ raised to that, and ideal gases with their full entropy. There's no tunnelling, and equivalent paths count once. Diffusion and a molecule's landing in its adsorbed state are assumed to have no barrier. An atom joins or leaves a solid, with no barrier, as a bare adatom. On a flat face a lone one usually lies well above the solid, so the last ligand may leave more easily at a real step or island. A metal atom can also do so with one of the face's O, as at a kink, and in a further run with one halogen. Either can give etching, which may or may not be real. Where DFT's layers of a compound film's own elements, or of Al or Zn, gather into islands, atoms also pass straight between those and the solids, which can speed etching as well as growth, though a step's values are a lone adatom's. Other atoms first have to leave theirs.", "simulation": "Our own mean-field rate equations, with 15 sites a nm² and nothing fitted to measurements, ran from the clean face for up to 100 cycles. Residues can go on building up for thousands, so even a growth that isn't marked as still changing may later fall, or stop. By-products never return, one with a metal, Si or B but no C or H leaves no faster than its vapour pressure in that functional allows (where it isn't also a reactant, and the calculated solids and 100 Pa of O2 can make it up; RPBE's is often many powers of ten above the others', and can give false etching), and the face keeps its structure. In a cycle, residues stay on top and block the face, and a solid that their chemical potentials favour is only noted. The precursor was also run by itself, on the steps that all its cycles on this face share, and once more with its metal's carbides, nitrides, oxides and phosphides free to grow and one atomic layer of the film within reach. Any carbon of its own can also become graphite, with no barrier, in a third such run, and in no other. In those three its own O, and its N except on a nitride, are crowded as its other fragments are. No other solid has a surface of its own, so the model can miss the growth of an oxide that ends a real window. The cycles ended sooner only where they repeated exactly, or were very slow to integrate. Any others are marked as still changing if their deposit varied by over 5% plus 0.005 atoms a nm² in the last 30, unless they swing. A swing's mean can depend on the time steps. The metal and each calculated compound of the film's two elements can grow, with no barrier to nucleation or to mixing, though a bare metal atom reaches a compound only through its pure solid, and one atomic layer of the earlier film can react in each cycle, or in the whole of a reactant's run by itself. Many windows rest on that depth. Bare foreign adatoms that are under 1e-20 a site name no solid, unless the face also holds islands of them, or bare carbon chains.", "crowding": "A fragment's binding weakens as in DFT's layers of it, or of one with the same two or more atoms other than H, and steeply beyond the densest, which a small cell can make too sharp for a large ligand. Any other, and NH3, is raised by the layer's spreading pressure times its van der Waals footprint, and if it's volatile by at most its binding. Any attraction in DFT's layers is left out, unless single atoms gather into islands. A gas with a calculated vapour pressure counts as volatile above 1e-4 Pa, a sharp switch that can itself start or stop the growth. Only this cycle's own layers lend their curves, so another cycle on this face may crowd the same fragment differently. A molecule that may lie on top of the layer takes almost no room, so one that evaporates slowly can pile up past a layer. A metal complex's saddle is raised as its reactants are, and any other by the mean of its two sides. There are no hydrogen bonds between unlike species, so NH3 and H2O are hindered too much. In 5678 of our rev-vdW-DF2 calculations of a fragment or a saddle in a layer of another, made after this rule was chosen, the mean rise was 0.52 eV, and 0.80 eV by this rule, whose mean error was 0.50 eV (77% of the rises' mean size). 40% of those layers were of O, CO, Cl or F, and 75% on pure metals. A full layer can jam, since a step's products need their whole size in it, which can give a false lack of growth. Growth can be very sensitive to those sizes: making one residue 7% smaller cut one cycle's a hundredfold, and giving fragments that differ only in H their own sizes, in place of one, moved some onsets by over 200 K, in several functionals alike. The model also assumes that H crowds only H, that bare metal atoms crowd only each other, that a co-reactant's own O, N, halogen, Si, B, Al or Zn species crowd only each other (but for O beside a halide or oxide precursor), and that all the rest crowd each other. In DFT's layers those groups do crowd each other. The assumption stands in for a real layer's defects and for reactions on top of it, so the groups' amounts can add up to more than a real face holds. One further run has a single group."}, "checks_against_measurements": ["This model missed our pass mark against published processes (70% of each outcome right, and temperatures within 50 K, better than guessing their median and 75% in order). So did an earlier version, whose cases guided its changes. It ran at its own doses, on flat faces, and is fitted to no case, but wasn't built blind to any. Growth counted, self-limited or not, at any temperature that the paper tried, unless one foreign solid stayed favoured. The figures are rev-vdW-DF2's. Its new cases are too few for a pass. Of 6 processes that grew the metal, it grew it in 3, but all of those are just old cases with one more dose. In 6 that grew an oxide or a nitride, it grew no metal, but nothing else either. For 7 precursors, its temperatures of decomposition were a mean 219 K from the published ones (42% of the absolute temperature; +162 K with its sign), or 120 K (23%; +40 K) if their carbon can become graphite, against 85 K for guessing their median. Many of the published ones are only upper bounds, and one is disputed. On the old cases, which are no test of the changes, it grew the metal in 19 of the 24 that did (RPBE in 4, and rev-vdW-DF2 in 2 if every adsorbate crowds every other), and wrongly in 3 of the 11 that didn't. It was off by 78 K (16%; +58 K) in 18 lowest reported temperatures of growth, against 47 K for guessing, and by 267 K (50%; +255 K) in 8 of decomposition, or 126 K (24%; +37 K) with graphite, against 86 K. Temperatures outside 50 to 650 °C count as those ends, and without graphite 9 of the 15 precursors didn't decompose below 650 °C. Most of the processes that grew the metal burn the ligands of Ru, Rh or Ir, and none confirms the model's growth from a chloride, or of a silicide or an aluminide.", "The model also missed our pass mark on published processes for Co, Cu, Ni, Pt, W and four nitrides, with no silicide or aluminide among them. They were listed beforehand, but the model was then changed after runs on closely related cycles, and a few weren't calculated. In rev-vdW-DF2 it grew the metal in 13 of 15 that did (7 if every adsorbate crowds every other, and 4 in RPBE), though two of those were only a Cu precursor's own decomposition. The count stayed at 13 until more of nitrogen's steps were added, which made it 14, but that came after these results had been seen, so the gain is no test. It grew the metal in just 2 of 12 more that had been set aside as poorer tests. It grew a conducting nitride in 2 of 10 that did, and only from 450 °C. Of 28 that gave an oxide, another nitride or nothing, it wrongly grew the conductor in 11 (4 with that crowding), and nothing in 14. With O₂ or O₃ as the only co-reactant, all 12 processes of Co, Cu, Ni and W really gave oxides, but it gave the metal in 7. It was off by a mean 122 K (23% of the absolute temperature; +89 K with its sign) in 11 lowest reported temperatures of growth, most of all on the nitrides, against 79 K for guessing their median. In 11 temperatures of decomposition, many only bounds and none on Cu or Ni, it was off by 264 K (51%; +264 K), or 135 K (26%; +84 K) with graphite, against 66 K. Those figures count as 650 °C the 2 that didn't grow below that, and the 7 that didn't decompose (1 with graphite).", "Against the tabulated enthalpies of 26 whole reactions of 12 precursors (halides, carbonyls and RuO₄), for each molecule of precursor, the mean absolute error was 1.57 eV (47% of the mean size) in rev-vdW-DF2, 1.59 (47%) in r²SCAN+rVV10, 1.94 (57%) in optB88-vdW and 1.76 (52%) in RPBE. Every one was too far uphill in every method, so the methods' spread doesn't show this error. VASP repeated three of them in all but RPBE, and was a further 0.05 to 0.36 eV uphill (2% to 13% of the error). In rev-vdW-DF2, 93 differences between them of over 0.3 eV (5.1 on average) were 15% off, and 95% had the right sign. So rev-vdW-DF2 missed our pass mark (0.5 eV and 15%). For 3 that burn two precursors' ligands, the mean absolute error was 5.53 eV (8.9% of the mean size) in rev-vdW-DF2, 4.46 (7.1%) in r²SCAN+rVV10, 5.67 (9.1%) in optB88-vdW and 4.88 (7.8%) in RPBE. So rev-vdW-DF2 missed our pass mark (the same).", "Against 15 barriers of small molecules on Ru, Rh, Ir and NiAl, derived from measurements (three are those of functionals that match molecular beams, one of them RPBE), the mean absolute error was 0.41 eV (46% of the mean size) in rev-vdW-DF2, 0.50 (55%) in r²SCAN+rVV10, 0.35 (39%) in optB88-vdW and 0.16 (18%) in RPBE. On average rev-vdW-DF2 put the 7 from the gas 0.56 eV (77%) too low, the 5 splittings on the surface 0.29 eV (31%) too low and the 3 recombinations 0.28 eV (22%) too high. In rev-vdW-DF2, 29 differences between them of over 0.2 eV (0.87 on average) were 58% off, and 86% had the right sign. So rev-vdW-DF2 missed our pass mark (0.2 eV and 25%, with differences under 50% off and 85% right in sign). RPBE met it. Trends between faces are barely tested. No measured case had a halogen, a precursor or a large ligand, or was on Mo or a silicide.", "Against 9 binding energies of H, O and small molecules on Ru, Rh and Ir, derived from measurements, the mean absolute error was 0.33 eV (29% of the mean size) in rev-vdW-DF2, 0.49 (43%) in r²SCAN+rVV10, 0.33 (29%) in optB88-vdW and 0.29 (25%) in RPBE. In rev-vdW-DF2, all of them were too strong. RPBE's error is mostly that of NH₃ and two alkanes, which it binds too weakly or not at all. In rev-vdW-DF2, 7 differences between them of over 0.2 eV (0.61 on average) were 25% off, and 100% had the right sign. So rev-vdW-DF2 missed our pass mark (0.2 eV and 25%, with differences under 50% off and 85% right in sign). Trends between faces are barely tested. No measured case had a halogen, a precursor or a large ligand, or was on Mo or a compound."], "this_network": {"fragments": 40, "steps": {"with a saddle": 59, "with no saddle on their lowest proposed path": 1}, "layers": 13}, "how_steps_are_given": "Each functional's list is the reaction energy and the barrier (electronic, in eV), and log10 of the rate constant per second at 200, 300 and 400 °C. All are for the bare face, and count from reactants that lie apart, so crowding changes them. A rate is the constant times each reactant's coverage, and a landing's is for one site at its dose's pressure. The bonds and the prefactor are rev-vdW-DF2's, and the prefactor goes with the electronic barrier at 300 °C. The lists of fastest steps rank only scissions, chosen transfers and desorption, and not additions or most other reverse steps, which may be faster.", "cycle": {"simulation": "rev-vdW-DF2's at 225 °C", "outcome": "unlimited growth, off the film's composition, with solid C favoured", "its last cycle's balance for each Ni atom, to two figures, without traces but with side reactions, which an endless supply of gas can make huge": "0.4 Al(CH3)3(g) → 0.051 Ni5Al3(s) + 0.25 Ni3Al(s) + 1.2 CH3(g)", "route": "A closed route for one unit of film, which doesn't run at any useful rate. It's pieced together from the commonest steps in any of that simulation's cycles, with a preference for taking up a co-reactant and for ordinary by-products.", "net": {"reaction": "2 Ni(CO)4(g) + 3/2 [Al(CH3)3]2(g) → Ni2Al3(s) + 9/4 C2H4(g) + 8 CO(g) + 9/2 CH4(g)", "electronic energy, and free energy at 200, 300 and 400 °C with each gas at 1 bar, in eV": {"rev-vdW-DF2": [3.17, -4.02, -5.42, -6.78], "r²SCAN+rVV10": [3.81, -3.38, -4.78, -6.14], "optB88-vdW": [3.38, -3.81, -5.2, -6.57], "RPBE": [2.15, -5.04, -6.44, -7.8]}, "agreement": "The functionals agree on the sign at 300 °C, where they differ by up to 1.66 eV, or 30% of its mean size.", "by_other_methods": {"about": "Enthalpy at 298 K, partly from measurement. The gases and the solid's free atoms are in each method, in Gaussians, with rev-vdW-DF2's vibrations. The atoms condense by their elements' measured enthalpies of sublimation (CRC Handbook, 2000), and a compound forms from its elements in rev-vdW-DF2. It has no spin–orbit coupling, whose lowering of a heavy atom would put deposition further downhill. No rate or simulation uses it. Against the tabulated enthalpies of 12 reductions of gaseous halides and oxides by H₂, the mean absolute error was 0.46 eV (20% of the mean size) in ωB97M-V, 0.55 (23%) in ωB97M(2) and 0.35 (15%) in CCSD(T). So ωB97M-V missed our pass mark (0.5 eV and 15%). On the 26 reactions by which the slabs' methods were checked, the mean absolute error was 0.72 eV (21% of the mean size) in ωB97M-V, 0.85 (25%) in ωB97M(2) and 0.32 (9.4%) in CCSD(T). On the 3 that burn ligands, the mean absolute error was 1.68 eV (2.7% of the mean size) in ωB97M-V, 1.68 (2.7%) in ωB97M(2) and 0.32 (2.1%) in CCSD(T) (on the 1 that gave a value). No scored case had Rh or Ir. The double hybrid ωB97M(2) can break down on Ni and Co complexes: it gives 4.0 eV for Ni(CO)4 → Ni + 4 CO, over twice CCSD(T)'s 1.9. No scored case had Co.", "enthalpy_at_25_°C_eV": {"CCSD(T)": 1.4, "ωB97M-V": -0.3, "ωB97M(2)": 5.94}}}, "doses": [{"dose": "Ni(CO)4", "sum": "2/7 Ni2Al3(s) + 2 Ni(CO)4(g) → 6/7 Ni3Al(s) + 8 CO(g)", "steps": [{"step": "Ni(CO)4(g) → Ni(CO)4*", "times": "2", "rev-vdW-DF2": [-2.14, 0.0, 3.8, 3.7, 3.7], "r²SCAN+rVV10": [-2.46, 0.0, 3.8, 3.7, 3.7], "optB88-vdW": [-2.34, 0.0, 3.8, 3.7, 3.7], "RPBE": [-0.37, 0.0, 1.5, 0.8, 0.4]}, {"step": "Ni(CO)4* → Ni(CO)3* + CO*", "times": "2", "rev-vdW-DF2": [-0.7, 9.8, 10.2, 10.5], "r²SCAN+rVV10": [-0.89, 0.19, 10.3, 10.7, 10.9], "optB88-vdW": [-0.61, 0.26, 9.5, 10.0, 10.3], "RPBE": [-0.83, 0.23, 9.9, 10.3, 10.6], "bonds_at_the_saddle": "Ni–C 2.79 Å", "log10_prefactor": 12.3}, {"step": "Ni(CO)3* → Ni(CO)2* + CO*", "times": "2", "rev-vdW-DF2": [-0.75, 0.26, 10.2, 10.6, 11.0], "r²SCAN+rVV10": [-0.86, 0.33, 9.4, 10.0, 10.5], "optB88-vdW": [-0.79, 0.27, 10.1, 10.6, 10.9], "RPBE": [-0.78, 0.19, 10.9, 11.3, 11.5], "bonds_at_the_saddle": "Ni–C 2.67 Å", "log10_prefactor": 13.0}, {"step": "Ni(CO)2* → Ni(CO)* + CO*", "times": "2", "rev-vdW-DF2": [0.27, 0.85, 4.0, 5.5, 6.6], "r²SCAN+rVV10": [0.31, 1.1, 1.4, 3.4, 4.8], "optB88-vdW": [0.19, 0.81, 4.4, 5.9, 6.9], "RPBE": [0.59, 0.83, 4.2, 5.7, 6.8], "bonds_at_the_saddle": "Ni–C 2.67 Å", "log10_prefactor": 13.0}, {"step": "Ni(CO)* → Ni* + CO*", "times": "2", "rev-vdW-DF2": [0.51, 0.95, 2.9, 4.6, 5.8], "r²SCAN+rVV10": [0.51, 1.1, 1.2, 3.2, 4.7], "optB88-vdW": [0.42, 0.89, 3.5, 5.1, 6.2], "RPBE": [0.84, 0.94, 3.0, 4.7, 5.9], "bonds_at_the_saddle": "Ni–C 2.59 Å", "log10_prefactor": 12.9}, {"step": "CO* → CO(g)", "times": "8", "rev-vdW-DF2": [1.4, 1.4, 2.3, 4.8, 6.5], "r²SCAN+rVV10": [1.64, 1.64, -0.2, 2.7, 4.8], "optB88-vdW": [1.44, 1.44, 1.9, 4.5, 6.3], "RPBE": [0.75, 0.75, 9.2, 10.5, 11.4], "log10_prefactor": 17.1}, {"step": "Ni* → Ni(s)", "times": "2", "reaction_energy_eV": {"rev-vdW-DF2": 0.06, "r²SCAN+rVV10": -0.2, "optB88-vdW": 0.13, "RPBE": 0.2}}, {"step": "3/7 Ni2Al3(s) → 2/7 Ni3Al(s) + Al*", "times": "2/3", "reaction_energy_eV": {"rev-vdW-DF2": 0.76, "r²SCAN+rVV10": 0.87, "optB88-vdW": 0.72, "RPBE": 0.7}}, {"step": "1/3 Ni(s) + Al* → 1/3 NiAl3(s)", "times": "6", "reaction_energy_eV": {"rev-vdW-DF2": -0.47, "r²SCAN+rVV10": -0.54, "optB88-vdW": -0.41, "RPBE": -0.43}}, {"step": "3/8 NiAl3(s) → 1/8 Ni3Al(s) + Al*", "times": "16/3", "reaction_energy_eV": {"rev-vdW-DF2": 0.32, "r²SCAN+rVV10": 0.4, "optB88-vdW": 0.26, "RPBE": 0.28}}]}, {"dose": "Al(CH3)3", "sum": "6/7 Ni3Al(s) + 3/2 [Al(CH3)3]2(g) → 9/7 Ni2Al3(s) + 9/4 C2H4(g) + 9/2 CH4(g)", "steps": [{"step": "[Al(CH3)3]2(g) → 2 Al(CH3)3*", "times": "3/2", "rev-vdW-DF2": [-1.44, 0.0, -0.1, -1.6, -2.6], "r²SCAN+rVV10": [-1.51, 0.0, 2.4, 0.5, -0.8], "optB88-vdW": [-1.44, 0.0, 0.2, -1.4, -2.4], "RPBE": [-0.3, 0.0, -5.6, -6.6, -7.3]}, {"step": "Al(CH3)3* → Al(CH3)2* + CH3*", "times": "3", "rev-vdW-DF2": [-0.58, 0.0, 12.8, 12.7, 12.7], "r²SCAN+rVV10": [-0.64, 0.02, 12.5, 12.5, 12.5], "optB88-vdW": [-0.58, 0.0, 12.8, 12.8, 12.8], "RPBE": [-0.65, 0.0, 12.9, 12.8, 12.8], "bonds_at_the_saddle": "Al–C 2.43 Å", "log10_prefactor": 12.7}, {"step": "Al(CH3)2* → Al(CH3)* + CH3*", "times": "3", "rev-vdW-DF2": [-0.64, 0.01, 12.8, 12.8, 12.8], "r²SCAN+rVV10": [-0.61, 0.06, 12.3, 12.4, 12.5], "optB88-vdW": [-0.7, 0.0, 12.9, 12.9, 12.9], "RPBE": [-0.75, 0.0, 12.8, 12.8, 12.9], "bonds_at_the_saddle": "Al–C 2.41 Å", "log10_prefactor": 12.9}, {"step": "Al(CH3)* → Al* + CH3*", "times": "3", "rev-vdW-DF2": [-0.22, 0.72, 4.6, 5.9, 6.8], "r²SCAN+rVV10": [-0.18, 0.81, 3.6, 5.1, 6.1], "optB88-vdW": [-0.22, 0.76, 4.2, 5.5, 6.5], "RPBE": [-0.11, 0.93, 2.4, 4.0, 5.2], "bonds_at_the_saddle": "Al–C 2.46 Å", "log10_prefactor": 12.2}, {"step": "2/7 Ni3Al(s) + Al* → 3/7 Ni2Al3(s)", "times": "3", "reaction_energy_eV": {"rev-vdW-DF2": -0.76, "r²SCAN+rVV10": -0.87, "optB88-vdW": -0.72, "RPBE": -0.7}}, {"step": "CH3* → CH2* + H*", "times": "9/2", "rev-vdW-DF2": [-0.02, 1.44, -1.7, 0.7, 2.4], "r²SCAN+rVV10": [0.0, 1.56, -2.9, -0.3, 1.5], "optB88-vdW": [-0.07, 1.49, -2.2, 0.3, 2.1], "RPBE": [0.02, 1.5, -2.4, 0.2, 1.9], "bonds_at_the_saddle": "C–H 1.63 Å", "log10_prefactor": 13.4}, {"step": "2 CH2* → C2H4*", "times": "9/4", "rev-vdW-DF2": [0.23, 1.93, -7.4, -3.8, -1.2], "r²SCAN+rVV10": [0.25, 2.03, -8.4, -4.6, -2.0], "optB88-vdW": [0.29, 1.98, -7.8, -4.1, -1.6], "RPBE": [0.29, 2.02, -8.2, -4.5, -1.8], "bonds_at_the_saddle": "C–C 2.36 Å", "log10_prefactor": 13.2}, {"step": "C2H4* → C2H4(g)", "times": "9/4", "rev-vdW-DF2": [1.66, 1.66, -0.6, 2.4, 4.4], "r²SCAN+rVV10": [1.77, 1.77, -1.8, 1.4, 3.6], "optB88-vdW": [1.71, 1.71, -1.1, 2.0, 4.1], "RPBE": [1.17, 1.17, 4.6, 6.7, 8.1], "log10_prefactor": 16.9}, {"step": "CH3* + H* → CH4*", "times": "9/2", "rev-vdW-DF2": [0.47, 1.55, -3.9, -1.0, 1.0], "r²SCAN+rVV10": [0.53, 1.68, -5.2, -2.1, 0.0], "optB88-vdW": [0.53, 1.66, -5.0, -2.0, 0.2], "RPBE": [0.3, 1.55, -3.9, -1.0, 1.0], "bonds_at_the_saddle": "C–H 1.45 Å", "log10_prefactor": 12.6}, {"step": "CH4* → CH4(g)", "times": "9/2", "rev-vdW-DF2": [0.13, 0.13, 11.2, 11.2, 11.2], "r²SCAN+rVV10": [0.14, 0.14, 11.1, 11.2, 11.2], "optB88-vdW": [0.16, 0.16, 10.8, 11.0, 11.0], "RPBE": [-0.05, 0.0, 13.0, 12.8, 12.6], "log10_prefactor": 12.4}]}]}, "competing_reactions": {"fastest_steps_of_each_reactant_and_ligand": {"Ni(CO)4*": [{"step": "Ni(CO)4* → Ni(CO)3* + CO*", "values": "as above"}, {"step": "Ni(CO)4* → Ni(CO)4(g)", "rev-vdW-DF2": [2.14, 2.14, -3.6, 0.4, 3.2], "r²SCAN+rVV10": [2.46, 2.46, -6.9, -2.4, 0.8], "optB88-vdW": [2.34, 2.34, -5.7, -1.3, 1.7], "RPBE": [0.37, 0.37, 13.0, 13.1, 13.1], "log10_prefactor": 19.3}], "Al(CH3)3*": [{"step": "Al(CH3)3* → Al(CH3)2* + CH3*", "values": "as above"}, {"step": "Al(CH3)3* → Al(CH3)3(g)", "rev-vdW-DF2": [1.17, 1.17, 5.8, 7.8, 9.2], "r²SCAN+rVV10": [1.32, 1.32, 4.2, 6.5, 8.1], "optB88-vdW": [1.18, 1.18, 5.7, 7.8, 9.2], "RPBE": [0.38, 0.38, 13.0, 13.1, 13.1], "log10_prefactor": 18.1}], "CO*": [{"step": "CO* → C* + O*", "rev-vdW-DF2": [-2.45, 0.53, 7.4, 8.4, 9.0], "r²SCAN+rVV10": [-2.65, 0.62, 6.4, 7.5, 8.3], "optB88-vdW": [-2.54, 0.45, 8.2, 9.0, 9.6], "RPBE": [-2.36, 0.56, 7.0, 8.1, 8.8], "bonds_at_the_saddle": "C–O 2.07 Å", "log10_prefactor": 13.0}, {"step": "CO* → CO(g)", "values": "as above"}], "CH3*": [{"step": "CH3* → CH2* + H*", "values": "as above"}, {"step": "CH3* → CH3(g)", "rev-vdW-DF2": [2.63, 2.63, -11.2, -6.5, -3.3], "r²SCAN+rVV10": [2.53, 2.53, -10.2, -5.7, -2.6], "optB88-vdW": [2.64, 2.64, -11.3, -6.7, -3.4], "RPBE": [2.27, 2.27, -7.3, -3.3, -0.6], "log10_prefactor": 16.6}]}, "the_precursor_alone": {"about": "One dose and purge of the precursor on the clean face at 400 °C, in rev-vdW-DF2's simulation.", "gases_given_off_less_taken_up_per_nm2": {"CO(g)": 140000, "Ni(CO)4(g)": -35000}, "left_on_each_nm2": {"Ni*": 12, "C*": 2.6, "O*": 2.6}, "one_of_its_routes": "Ni(CO)4(g) → Ni(s) + 4 CO(g)", "steps": [{"step": "Ni(CO)4(g) → Ni(CO)4*", "values": "as above"}, {"step": "Ni(CO)4* → Ni(CO)3* + CO*", "values": "as above"}, {"step": "Ni(CO)3* → Ni(CO)2* + CO*", "values": "as above"}, {"step": "Ni(CO)2* → Ni(CO)* + CO*", "values": "as above"}, {"step": "Ni(CO)* → Ni* + CO*", "values": "as above"}, {"step": "CO* → CO(g)", "times": "4", "values": "as above"}, {"step": "Ni* → Ni(s)", "values": "as above"}]}, "by_thermodynamics": {"about": "Each reactant's most favourable overall reaction by itself or with the film, whatever its rate, among the calculated solids and this network's gases, by rev-vdW-DF2's free energy at 300 °C.", "Ni(CO)4": {"reaction": "11/3 Ni2Al3(s) + Ni(CO)4(g) → 4/3 Al2O3(s) + 25/3 NiAl(s) + 4 C(s)", "electronic energy, and free energy at 200, 300 and 400 °C with each gas at 1 bar, in eV": {"rev-vdW-DF2": [-15.42, -13.71, -13.37, -13.03], "r²SCAN+rVV10": [-16.81, -15.1, -14.76, -14.42], "optB88-vdW": [-15.7, -13.98, -13.65, -13.3], "RPBE": [-11.75, -10.04, -9.71, -9.36]}, "agreement": "The functionals agree on the sign at 300 °C, where they differ by up to 5.05 eV, or 39% of its mean size."}, "Al(CH3)3": {"reaction": "Al(CH3)3(g) → 1/4 Al4C3(s) + 9/4 CH4(g)", "electronic energy, and free energy at 200, 300 and 400 °C with each gas at 1 bar, in eV": {"rev-vdW-DF2": [-1.58, -1.92, -1.98, -2.05], "r²SCAN+rVV10": [-1.71, -2.04, -2.11, -2.17], "optB88-vdW": [-1.54, -1.87, -1.94, -2.01], "RPBE": [-1.28, -1.62, -1.69, -1.75]}, "agreement": "The functionals agree on the sign at 300 °C, where they differ by up to 0.42 eV, or 22% of its mean size."}}, "decomposition_in_the_gas": {"method": "Single points in Gaussian bases in our DFT code, on PBE0-D3(BJ) structures, for the single steps that a search with the learned potential OrbMol-v2 found likeliest. Saddles have transition-state theory's rates, and bonds that break without one a ceiling, from rejoining at every collision. The rates are for 10 Pa of the vapour in 100 Pa of N2, and are forward ones alone, so less is lost where the products rejoin. Surfaces, chains and routes of several steps aren't counted, and can be far faster. Against 5 measured rates of silanes' and aluminium alkyls' eliminations at high pressure, the rates were off by a mean factor of 18.1 in ωB97M-V, 19.8 in PBE0-D3(BJ) and 86.0 in r²SCAN-D4. As free-energy barriers, in ωB97M-V, 8 differences between them of over 0.2 eV (0.68 on average) were 29% off, and 100% had the right sign. So ωB97M-V missed our pass mark (tenfold, with differences under 50% off and 85% right in sign). No transition metal's rate was checked, nor the slowing at low pressure. These rates aren't in the simulation.", "Ni(CO)4": {"fastest_at_400_°C": "Ni(CO)4 → Ni(CO)3 + CO", "doubts": ["Some of these results are doubtful; see the notes after them."], "log10 of a ceiling on the calculated channels' forward rate per second at 200, 300 and 400 °C": {"ωB97M-V": [4.4, 5.4, 6.0], "PBE0-D3(BJ)": [3.4, 4.7, 5.5], "r²SCAN-D4": [1.8, 3.6, 4.7], "ωB97M(2)": [0.3, 2.5, 3.9], "CCSD(T)": [2.6, 4.2, 5.1]}, "notes_on_the_results": {"doubts": ["ωB97M-V's energy of Ni(CO)4 → Ni(CO)3 + CO is 29 kJ/mol below CCSD(T)'s 131 (both electronic), so the main value is unsure."]}}, "Al(CH3)3": {"fastest_at_400_°C": "Al(CH3)3 → Al(CH3)2 + CH3", "log10 of a ceiling on the calculated channels' forward rate per second at 200, 300 and 400 °C": {"ωB97M-V": [-21.6, -14.8, -9.9], "PBE0-D3(BJ)": [-18.9, -12.6, -8.1], "r²SCAN-D4": [-17.6, -11.4, -7.1], "ωB97M(2)": [-21.1, -14.3, -9.6], "CCSD(T)": [-20.3, -13.7, -9.0]}}}}, "simulated_growth": {"about": "Simulated every 25 °C. Growth is the metal's atoms a nm² in the last cycle, and counts from 0.15. It's unlimited, as in chemical vapour deposition, if it's over 30 or if a dose of the precursor by itself still deposits over a quarter as much after 200 to 1,900 s of it, on the shared steps, which lack any traps or routes that this cycle's add. That deposit may then still be changing, by tenfold or more. What one reactant deposits otherwise is named at about that share, and etching is a net loss of the metal. Such rates assume an endless supply of gas. Self-limited growth needn't be saturated, since the cycle may clear the residues that stop a reactant by itself. A window is where growth is self-limited, the metal's share of the deposit is within 9 at.% of the film's, the precursor doesn't go on depositing with its residues, and no foreign solid is named. One is named only if it's favoured at the end of every dose (in unlimited growth, of the precursor's), among the elements and the incomplete set of compounds, nearly all binary, that were calculated. The face also has to hold over one atom a nm² of each of its foreign elements, even if only in whole ligands, so a solid may be favoured within a window too. Of several, the one that gains most for each of its atoms is named, though another may be more stable. Where the cycles swing, and no solid passes that test in all of them, one that passes it in over half of them is named. All four functionals put every checked deposition from a halide, a carbonyl or RuO4 too far uphill, by about half of its enthalpy's mean size, so a lack of growth, or etching, may be false even where they agree.", "doubt": "Any metal from the precursor by itself grows at this compound face's rates, though it would soon cover the face, so such growth may be false. The precursor's carbon has no sink in the model's main runs, so any that stays shuts the face, and limits the growth by assumption. A lack of deposition by the precursor alone, or a window's upper end, is therefore no sign that it's stable. In the other limit, if its carbon can also become graphite with no barrier, which may be too easy, the precursor alone first goes on depositing at 75 °C in rev-vdW-DF2. Only bare C atoms and chains become graphite, so any other fragments can jam the face, and delay that by over 100 K. Near or below the simulated amounts of C*, DFT's layers rebuild the face or react, so their saturation is unsure, and a real face may go on reacting.", "rev-vdW-DF2": {"outcomes": {"50 to 200 °C": "no growth of Ni2Al3, with solid C favoured", "225 °C": "unlimited growth, off the film's composition, with solid C favoured", "250 to 275 °C": "no growth of Ni2Al3, with solid C favoured", "300 to 325 °C": "no growth of Ni2Al3, with solid C favoured; the precursor by itself deposits more if its residues can form Ni3C (which is unstable to its elements at 300 °C, and so stands for an impure film)", "350 °C": "no growth of Ni2Al3, with solid C favoured; the co-reactant by itself, from the clean face, goes on depositing its own metal", "375 to 500 °C": "the cycles deposit an excess of the co-reactant's metal, with solid C favoured; the co-reactant by itself, from the clean face, goes on depositing its own metal", "525 to 650 °C": "unlimited growth, off the film's composition, with solid C favoured; the co-reactant by itself, from the clean face, goes on depositing its own metal"}, "°C": [100, 150, 200, 250, 300, 350, 400], "Ni in a cycle": [0.0053, 0, 0, 0, 0, 0, 0], "Al in a cycle": [0, 0, 0.0051, 0, 0.022, 0.37, 3.7], "Ni from the precursor alone, with no sink for its carbon": [5.0, 75, 480, 2000, 3700, 1200, 430], "the same if its residues can form solids": [5.3, 81, 530, 1700, 6000, 280, 3.3], "Ni from the precursor alone, if its residues can form solids, and its carbon graphite, with no barrier": [5.0, 74, 480, 1700, 5900, 270, 3.3], "atoms from Al(CH3)3 alone, in one dose after a long exposure of the clean face": [0, 0, 0, 0, 0.028, 0.37, 3.6], "still_changing_in_the_last_cycle": "50, 125, 225 to 250 and 300 to 325 °C", "earlier_cycles_that_did_grow_where_the_last_doesn't,_if_ten_or_more": {"50 °C": 38, "250 °C": 16}, "C left in broken ligands by its first dose": [0.85, 1.3, 1.3, 1.3, 1.5, 1.5, 2.6], "at_200_°C_where_the_cycles_give_no_growth": {"left_on_each_nm2": {"Ni*": 12, "CH*": 4.2, "CH2*": 2.5, "O*": 1.3}, "most_limiting_step": "CH2* + C* → CH2C*, in the dose and purge of Al(CH3)3. Its barrier on the bare face is 2.09 eV. Made ten times faster both ways, it raises the growth a few cycles later from 3.6e-07 to 2e-06, the most of 56 tried that pile up no residue. Over the last 20 of 200 more cycles the mean growth is 0.00051 with that haste, and 7.5e-07 without."}}, "r²SCAN+rVV10": {"outcomes": {"50 to 100 °C": "no growth of Ni2Al3, with solid C favoured", "125 °C": "unlimited growth, off the film's composition, with solid C favoured", "150 to 250 °C": "no growth of Ni2Al3, with solid C favoured", "275 to 300 °C": "no growth of Ni2Al3, with solid C favoured; the co-reactant by itself, from the clean face, goes on depositing its own metal", "325 °C": "the cycles deposit an excess of the co-reactant's metal, with solid C favoured; the co-reactant by itself, from the clean face, goes on depositing its own metal", "350 to 400 °C": "the cycles deposit an excess of the co-reactant's metal, with solid C favoured; the co-reactant by itself, from the clean face, goes on depositing its own metal; the precursor by itself deposits more if its residues can form Ni3C (which is unstable to its elements at 300 °C, and so stands for an impure film)", "425 to 550 °C": "the cycles deposit an excess of the co-reactant's metal, with solid C favoured; the co-reactant by itself, from the clean face, goes on depositing its own metal", "575 to 650 °C": "unlimited growth, off the film's composition, with solid C favoured; the co-reactant by itself, from the clean face, goes on depositing its own metal"}, "°C": [100, 150, 200, 250, 300, 350, 400], "Ni in a cycle": [0.061, 0, 0, 0, 0, 0, 0], "Al in a cycle": [0.015, 0.0075, 0, 0.045, 0.77, 8.7, 68], "Ni from the precursor alone, with no sink for its carbon": [0, 0.92, 17, 200, 1900, 8300, 1700], "the same if its residues can form solids": [0, 0.84, 19, 150, 1400, 11000, 2700], "Ni from the precursor alone, if its residues can form solids, and its carbon graphite, with no barrier": [0, 0.82, 17, 150, 1400, 11000, 2700], "atoms from Al(CH3)3 alone, in one dose after a long exposure of the clean face": [0, 0, 0, 0.041, 0.77, 8.7, 68], "still_changing_in_the_last_cycle": "100 to 125, 225 and 575 °C", "earlier_cycles_that_did_grow_where_the_last_doesn't,_if_ten_or_more": {"150 °C": 42}, "C left in broken ligands by its first dose": [0.1, 0.64, 1.2, 1.4, 1.6, 1.5, 1.5], "at_100_°C_where_the_cycles_give_no_growth": {"left_on_each_nm2": {"CH3*": 3.3, "Ni(CO)2*": 2.0, "Ni(CO)*": 0.19, "O*": 0.1}, "most_limiting_step": "None was confirmed. Making Ni(CO)2* → Ni(CO)* + CO* ten times faster both ways raises the growth a few cycles later from 0.059 to 0.11, the most of 6 tried that pile up no residue, but that gain fades. Over the last 20 of 200 more cycles the mean growth is 0.034 with that haste, and 0.034 without. No other step was followed so long."}}, "optB88-vdW": {"outcomes": {"50 to 200 °C": "no growth of Ni2Al3, with solid C favoured", "225 °C": "unlimited growth, off the film's composition, with solid C favoured", "250 to 275 °C": "no growth of Ni2Al3, with solid C favoured", "300 to 325 °C": "no growth of Ni2Al3, with solid C favoured; the precursor by itself deposits more if its residues can form Ni3C (which is unstable to its elements at 300 °C, and so stands for an impure film)", "350 to 375 °C": "no growth of Ni2Al3, with solid C favoured; the co-reactant by itself, from the clean face, goes on depositing its own metal", "400 to 550 °C": "the cycles deposit an excess of the co-reactant's metal, with solid C favoured; the co-reactant by itself, from the clean face, goes on depositing its own metal", "575 to 650 °C": "unlimited growth, off the film's composition, with solid C favoured; the co-reactant by itself, from the clean face, goes on depositing its own metal"}, "°C": [100, 150, 200, 250, 300, 350, 400], "Ni in a cycle": [0.022, 0, 0, 0, 0, 0, 0], "Al in a cycle": [0, 0, 0.0095, 0, 0.0061, 0.32, 2.8], "Ni from the precursor alone, with no sink for its carbon": [22, 310, 1600, 5300, 25, 2.4, 2.3], "the same if its residues can form solids": [24, 350, 1500, 140, 230, 1.9, 0.68], "Ni from the precursor alone, if its residues can form solids, and its carbon graphite, with no barrier": [21, 300, 1300, 140, 200, 1.9, 0.67], "atoms from Al(CH3)3 alone, in one dose after a long exposure of the clean face": [0, 0, 0, 0, 0.0093, 0.29, 2.8], "still_changing_in_the_last_cycle": "125, 225 and 325 °C", "earlier_cycles_that_did_grow_where_the_last_doesn't,_if_ten_or_more": {"50 °C": 12, "125 °C": 28, "250 °C": 16}, "C left in broken ligands by its first dose": [1.5, 1.7, 1.7, 1.8, 2.0, 2.6, 3.2], "at_200_°C_where_the_cycles_give_no_growth": {"left_on_each_nm2": {"Ni*": 12, "CH2*": 4.5, "CH*": 1.9, "O*": 1.7}, "most_limiting_step": "CH2* + C* → CH2C*, in the dose and purge of Al(CH3)3. Its barrier on the bare face is 2.10 eV. Made ten times faster both ways, it raises the growth a few cycles later from 8.9e-07 to 3.8e-06, the most of 48 tried that pile up no residue. Over the last 20 of 200 more cycles the mean growth is 0.019 with that haste, and 4.8e-06 without."}}, "RPBE": {"outcomes": {"50 to 275 °C": "no growth of Ni2Al3, with solid C favoured", "300 °C": "no growth of Ni2Al3, with solid C favoured; the co-reactant by itself, from the clean face, goes on depositing its own metal", "325 to 650 °C": "the cycles deposit an excess of the co-reactant's metal, with solid C favoured; the co-reactant by itself, from the clean face, goes on depositing its own metal"}, "°C": [100, 150, 200, 250, 300, 350, 400], "Ni in a cycle": [0, 0, 0, 0, 0, 0, 0], "Al in a cycle": [0, 0, 0, 0.016, 0.36, 3.6, 20], "Ni from the precursor alone, with no sink for its carbon": [0, 0.025, 0.025, 0.036, 0.028, 0.029, 0.025], "Ni from the precursor alone, if its residues can form solids, and its carbon graphite, with no barrier": [0, 0.029, 0.025, 0.05, 0.034, 0.029, 0.028], "atoms from Al(CH3)3 alone, in one dose after a long exposure of the clean face": [0, 0, 0, 0.0091, 0.32, 3.3, 19], "still_changing_in_the_last_cycle": "225 and 275 °C", "C left in broken ligands by its first dose": [0.088, 0.057, 0.02, 0.009, 0, 0, 0], "at_300_°C_where_the_cycles_give_no_growth": {"left_on_each_nm2": {"Al*": 11, "CH*": 3.9, "Al(CH3)*": 3.4, "C*": 0.72}}}, "rev-vdW-DF2, if every adsorbate crowds every other": {"50 to 150 °C": "no growth of Ni2Al3, with solid C favoured", "175 to 225 °C": "unlimited growth, off the film's composition, with solid C favoured", "250 to 275 °C": "no growth of Ni2Al3, with solid C favoured", "300 to 350 °C": "no growth of Ni2Al3, with solid C favoured; the precursor by itself deposits more if its residues can form Ni3C (which is unstable to its elements at 300 °C, and so stands for an impure film)", "375 °C": "unlimited growth, off the film's composition, with solid C favoured; the co-reactant by itself, from the clean face, goes on depositing its own metal; the precursor by itself deposits more if its residues can form Ni3C (which is unstable to its elements at 300 °C, and so stands for an impure film)", "400 to 425 °C": "unlimited growth, with solid C favoured; the co-reactant by itself, from the clean face, goes on depositing its own metal; the precursor by itself deposits more if its residues can form Ni3C (which is unstable to its elements at 300 °C, and so stands for an impure film)", "450 to 475 °C": "unlimited growth, off the film's composition, with solid C favoured; the co-reactant by itself, from the clean face, goes on depositing its own metal; the precursor by itself deposits more if its residues can form Ni3C (which is unstable to its elements at 300 °C, and so stands for an impure film)", "500 to 550 °C": "unlimited growth, with solid C favoured; the co-reactant by itself, from the clean face, goes on depositing its own metal; the precursor by itself deposits more if its residues can form Ni3C (which is unstable to its elements at 300 °C, and so stands for an impure film)", "575 °C": "unlimited growth, with solid C favoured; the co-reactant by itself, from the clean face, goes on depositing its own metal", "600 to 650 °C": "unlimited growth, off the film's composition, with solid C favoured; the co-reactant by itself, from the clean face, goes on depositing its own metal"}}, "one_simulated_cycle": {"about": "Cycle 100 of rev-vdW-DF2's simulation at 225 °C, on each nm². Only the largest amounts are given.", "doses": [{"dose": "Ni(CO)4", "gases_given_off_less_taken_up": {}, "left_after_its_purge": {"Ni*": 10, "CH*": 6.3, "C*": 1.3, "O*": 1.3, "CH2*": 0.084}, "change_in_solids": {}}, {"dose": "Al(CH3)3", "gases_given_off_less_taken_up": {"CH3(g)": 0.48, "Al(CH3)3(g)": -0.16}, "left_after_its_purge": {"Ni*": 9.6, "CH*": 6.3, "C*": 1.3, "O*": 1.3, "CH2*": 0.083}, "change_in_solids": {"Ni3Al(s)": 0.11}}]}, "simulated_window_up_to_400_°C": {"rev-vdW-DF2": "none", "r²SCAN+rVV10": "none", "optB88-vdW": "none", "RPBE": "none", "agreement": "No functional has one.", "rev-vdW-DF2, if every adsorbate crowds every other": "none"}}